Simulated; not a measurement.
{"formula": "Rb7Mn12Sb12", "space_group": "C2/m", "property": "Bader charges", "method": {"name": "r²SCAN+rVV10, with Bader's analysis of the density", "program": "our DFT code", "known_error": "In our tests on over 100 crystals, our DFT code's and VASP's mean charges of an element differed by 0.01 e in the median, and by about 0.3 e at most, in perchlorates, where our DFT code's match a calculation with all the electrons."}, "notes": ["Sites are numbered by element in the order of the structure's list, and are given only where an element's atoms differ by 0.05 e or more.", "A Bader charge is not an oxidation state: in a salt it's usually smaller, and in an alloy it also counts how the atoms share the space.", "Our own script averages the atoms' charges, and gives any maximum of the density on a bond between two like atoms of a non-metal or metalloid to those atoms.", "Electrons between the atoms, as in an electride, count as an atom's unless the density has a maximum there.", "The values leave out spin–orbit coupling.", "The remaining notes are on the crystal's structure and ground state.", "r²SCAN+rVV10 can give a metal moments that are too large, or that the real one lacks, and can choose the wrong order.", "r²SCAN's large moments on Mn made several metals' volumes over 5% too large in our tests."], "structure": {"cell": {"a": 26.367, "b": 4.402, "c": 16.567, "beta": 102.9}, "sites": [["Rb", "2a", 0, 0, 0], ["Rb", "4i", 0.0782, 0, 0.5592], ["Rb", "4i", 0.12, 0, 0.87], ["Rb", "4i", 0.2388, 0, 0.71], ["Mn", "4i", 0.0465, 0, 0.2891], ["Mn", "4i", 0.1655, 0, 0.1245], ["Mn", "4i", 0.2101, 0, 0.4577], ["Mn", "4i", 0.2787, 0, 0.9598], ["Mn", "4i", 0.3733, 0, 0.6171], ["Mn", "4i", 0.399, 0, 0.8018], ["Sb", "4i", 0.1518, 0, 0.2915], ["Sb", "4i", 0.2692, 0, 0.1224], ["Sb", "4i", 0.3153, 0, 0.4615], ["Sb", "4i", 0.3835, 0, 0.955], ["Sb", "4i", 0.4783, 0, 0.6217], ["Sb", "4i", 0.4973, 0, 0.1997]], "relaxed_in": "r²SCAN+rVV10", "starting_structure": "a measured one from the Crystallography Open Database"}, "values": {"mean_charges_e": {"Rb": 0.75, "Mn": 0.67, "Sb": -1.11}, "charges_of_unlike_sites_e": {"Sb1": -1.25, "Sb2": -1.26, "Sb3": -1.26, "Sb4": -1.2, "Sb5": -0.87, "Sb6": -0.79}, "mean_basin_volumes_Å3": {"Rb": 29.4, "Mn": 16.5, "Sb": 42.6}}, "ground_state": {"method": "r²SCAN+rVV10", "program": "our DFT code", "energy_above_hull_meV_per_atom": 2, "magnetic_order": "antiferromagnetic"}, "notes_on_the_results": {"notes": ["The basins leave out 2% of the cell, where the density is under 0.001 electrons per bohr³."]}, "run_times": {"this_property": ["Our DFT code, r²SCAN+rVV10 single point with Bader charges (31 atoms, 135 k-points, spin-polarised): 11 min on 16 vCPUs (AMD EPYC)."]}}